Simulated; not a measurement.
{"formula": "C34H28O2", "space_group": "P-1", "property": "relaxed structure and formation energy", "method": {"name": "r²SCAN+rVV10", "program": "dft", "known_error": "On molecular and organic crystals with hydrogen in our tests, none with a Hubbard U, it put 14 formation energies 0.1 eV per atom below their measured enthalpies, and made volumes 5% too small, on average. Its competing phases and elements may have used any of our builds. Put on one zero, their energies agreed within 0.13 meV per atom in nine of ten, but about one magnetic run in fifty ended in another state."}, "notes": ["A learned potential took the relaxation's first steps, and DFT finished it. No distortion of lower symmetry was looked for, except any that an order of spins or orbitals brings, so the crystal may be unstable against one.", "The hull is built from a list of measured and predicted phases of these elements, in the same method. Most of those were relaxed by a learned potential and then loosely by DFT, which in a few left the potential's cell as it was.", "The formation energy leaves out zero-point energy, which matters with so much hydrogen.", "The cohesive energy is relative to free atoms, and not to free molecules.", "An organic compound can lie far above the hull and still keep, since its bonds change only over high barriers.", "The groups are judged by their atoms' distances, and leave out bonds to metals.", "A label such as C1 counts that element's sites, in the structure's order.", "The formation energy is relative to graphite, H₂ molecules and O₂ molecules.", "Our list of phases has no other structure of this formula, so none was compared.", "In a crystal of molecules, the gap in r²SCAN+rVV10 was typically 35 to 45% narrower than by G₀W₀ in our tests."], "structure": {"cell": {"a": 8.275, "b": 8.663, "c": 9.392, "alpha": 108.98, "beta": 95.84, "gamma": 109.03}, "sites": [["C", "2i", 0.0048, 0.4597, 0.3446], ["C", "2i", 0.0729, 0.4241, 0.5849], ["C", "2i", 0.0778, 0.3837, 0.4296], ["C", "2i", 0.0833, 0.1159, 0.8824], ["C", "2i", 0.1319, 0.298, 0.9451], ["C", "2i", 0.1962, 0.0399, 0.9215], ["C", "2i", 0.2707, 0.0359, 0.5468], ["C", "2i", 0.2768, 0.9549, 0.395], ["C", "2i", 0.2957, 0.4044, 0.0457], ["C", "2i", 0.3603, 0.1453, 0.0225], ["C", "2i", 0.3766, 0.2133, 0.6302], ["C", "2i", 0.3865, 0.05, 0.3231], ["C", "2i", 0.3838, 0.9552, 0.1591], ["C", "2i", 0.4092, 0.328, 0.0832], ["C", "2i", 0.4797, 0.0606, 0.0696], ["C", "2i", 0.4875, 0.3087, 0.5604], ["C", "2i", 0.4923, 0.228, 0.4076], ["H", "2i", 0.009, 0.4289, 0.2237], ["H", "2i", 0.044, 0.9679, 0.1957], ["H", "2i", 0.0416, 0.3565, 0.917], ["H", "2i", 0.1291, 0.364, 0.6507], ["H", "2i", 0.1396, 0.2939, 0.3756], ["H", "2i", 0.1546, 0.8973, 0.8754], ["H", "2i", 0.1853, 0.9607, 0.6012], ["H", "2i", 0.1975, 0.8163, 0.3297], ["H", "2i", 0.334, 0.5464, 0.0932], ["H", "2i", 0.3733, 0.275, 0.75], ["H", "2i", 0.3973, 0.8343, 0.8562], ["H", "2i", 0.4181, 0.6955, 0.6431], ["H", "2i", 0.4278, 0.5541, 0.3749], ["H", "2i", 0.4615, 0.5892, 0.8411], ["O", "2i", 0.2972, 0.797, 0.0929]], "relaxed_in": "r²SCAN+rVV10", "before_relaxation": {"source": "a measured one from the Crystallography Open Database", "space_group": "P-1", "cell": {"a": 8.463, "b": 8.753, "c": 9.593, "alpha": 110.49, "beta": 94.89, "gamma": 108.3}, "sites": [["C", "2i", 0.0104, 0.4608, 0.3492], ["C", "2i", 0.0736, 0.4296, 0.5838], ["C", "2i", 0.084, 0.3908, 0.4332], ["C", "2i", 0.0882, 0.1117, 0.8837], ["C", "2i", 0.1352, 0.2924, 0.9468], ["C", "2i", 0.1995, 0.0367, 0.9197], ["C", "2i", 0.2711, 0.0336, 0.5371], ["C", "2i", 0.277, 0.9528, 0.3866], ["C", "2i", 0.2937, 0.3967, 0.0423], ["C", "2i", 0.3585, 0.1419, 0.0192], ["C", "2i", 0.3741, 0.2081, 0.6218], ["C", "2i", 0.3844, 0.0466, 0.3174], ["C", "2i", 0.3837, 0.952, 0.1538], ["C", "2i", 0.4045, 0.3221, 0.0768], ["C", "2i", 0.4772, 0.0592, 0.0685], ["C", "2i", 0.4823, 0.3018, 0.5549], ["C", "2i", 0.4871, 0.222, 0.4038], ["H", "2i", 0.0176, 0.4337, 0.2456], ["H", "2i", 0.0196, 0.9605, 0.1839], ["H", "2i", 0.0587, 0.3444, 0.9245], ["H", "2i", 0.124, 0.3811, 0.6412], ["H", "2i", 0.1419, 0.3158, 0.3871], ["H", "2i", 0.1674, 0.9128, 0.8763], ["H", "2i", 0.1965, 0.9695, 0.5828], ["H", "2i", 0.2078, 0.8328, 0.3297], ["H", "2i", 0.3265, 0.5206, 0.0845], ["H", "2i", 0.3703, 0.2632, 0.7256], ["H", "2i", 0.4158, 0.8455, 0.8609], ["H", "2i", 0.439, 0.7128, 0.6416], ["H", "2i", 0.4467, 0.579, 0.387], ["H", "2i", 0.486, 0.6046, 0.859], ["O", "2i", 0.2991, 0.7967, 0.0861]]}}, "values": {"formation_energy_eV_per_atom": -0.052, "energy_above_hull_meV_per_atom": 169, "cohesive_energy_eV_per_atom": 5.26, "band_gap_eV": 3.03, "gap_is_direct": false, "least_direct_gap_eV": 3.05, "density_g_per_cm3": 1.33, "volume_Å3_per_atom": 9.15, "magnetic_order": "none", "covalent_groups_of_non_metals_per_formula_unit": {"C6H6": 1, "C28H22O2": 1}, "dimensions_of_bonding": 0, "is_polar": false, "nearest_neighbours_Å": {"C–H": 1.08, "C–O": 1.22, "C–C": 1.38}, "neighbours": {"C1, C2, C3, C4, C5, C6, C7, C8, C9, C11, C14, C16 and C17": "1 H at 1.08 to 1.09 Å and 2 C at 1.38 to 1.40 Å (C–C–C 120 to 121°)", "C10 and C12": "3 C at 1.39 to 1.52 Å", "C13": "1 O at 1.22 Å and 2 C at 1.49 and 1.53 Å", "C15": "1 H at 1.09 Å and 3 C (1 at 1.52 and 2 at 1.53 Å)", "H1, H2, H3, H4, H5, H6, H7, H8, H9, H10, H11, H12, H13 and H14": "1 C at 1.08 to 1.09 Å", "O": "1 C at 1.22 Å"}, "lowest_mixture_of_other_formulas": [{"formula": "CH4", "space_group": "I-43m", "share_of_atoms": 0.469, "formation_energy_eV_per_atom": -0.258, "structure_is_from": "the Materials Project"}, {"formula": "C", "share_of_atoms": 0.438}, {"formula": "H2O", "space_group": "R-3", "share_of_atoms": 0.094, "formation_energy_eV_per_atom": -1.067, "structure_is_from": "the Materials Project"}], "energy_above_that_mixture_meV_per_atom": 169}, "measured": ["Measured at 100 K: a = 8.463 Å, b = 8.753 Å, c = 9.593 Å, α = 110.49°, β = 94.89° and γ = 108.30° (Acta Crystallographica E, 2005; COD 2206299). The relaxed volume is 5.1% smaller. In the measured cell, the relaxed fractional coordinates put every atom but H within 0.09 Å of its measured place, and every H within 0.24 Å. A measured place of H is often rough, above all where it was found with X-rays, which hardly see H and put it too near the atom that it is bonded to."], "notes_on_the_results": {"notes": ["Its volume ends 5% smaller than in the measured structure from which it began. The calculation leaves out thermal and zero-point expansion.", "The strongest bonds, judged by their lengths, form separate C₂₈H₂₂O₂ and C₆H₆ groups, and the shortest contact between those is H–O at 2.29 Å. That joins two of one kind of part, and not parts of different kinds. Between atoms other than H it is C–O at 3.28 Å.", "No moments survive from a start with parallel spins.", "The band gap is indirect, from the zone-boundary point k = (0, 0.5, −0.5) to the zone-boundary point k = (0, 0, 0.5). The least direct gap lies at the zone-boundary point k = (0, 0, 0.5). Here k is in the reciprocal axes of the conventional cell."]}, "run_times": {"relaxation_and_ground_state": ["The learned potential PET-MAD, first guess at the structure, which DFT may not use (64 atoms): 27 s on 4 vCPUs (Intel Xeon).", "r²SCAN+rVV10 single point (64 atoms, 18 k-points, spin-polarised): 15 s on 16 vCPUs (AMD EPYC).", "r²SCAN+rVV10 relaxation, 2 runs (64 atoms): 24 s (80 k-points, 2 steps) and 32 s (18 k-points, 12 steps) on 16 vCPUs (AMD EPYC).", "r²SCAN+rVV10 single point with band energies, 3 runs (64 atoms, 3×3×3 k-mesh): from 11 s (bands at 15 k-points) to 27 s (bands at 96 k-points) on 16 vCPUs (AMD EPYC), summing to 52 s.", "Together these used 35 vCPU-minutes."]}}